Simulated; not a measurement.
{"material": "amorphous SiO₂/largely crystalline HfO₂ with an oxide layer of 75% La and 25% Al", "family": "dipole layers between amorphous silica and largely crystalline hafnia", "design": {"dopant": "La", "codopant": "Al", "share": 25}, "added_cations_1e14_per_cm2": {"Al": 1.81, "La": 5.44}, "method": "Learned potentials made this structure. NEP89 quenched the two films, and PET-MAD relaxed them, and then, with every mass set to 25 u, melted the middle of the stack at 5000 K, held it at 3200 K for 4.5 ps, cooled it to 1400 K in 9 ps and then to 100 K, and relaxed it. r²SCAN at 500 eV (PAW, Γ point, dipole correction) then relaxed it for up to 12 steps, towards 0.12 eV/Å. Atoms tagged 0 stayed where the potentials put them, and those tagged 2 moved as one body. The undoped stacks' and crystalline oxides' values were calculated beforehand in the DFT code, with the same PAW files. A threshold shift is the vacuum step of a blank, which is the same stack with a layer of HfO₂, less this stack's.", "check_against_measurements": "This method missed its check: for six elements, differences between mean shifts were 0.32 V off, where 0.25 was allowed and predicting no change gives 0.44. That supports a large change's direction, and not its size. The other quantities are unchecked. Measured with Al alone, in other stacks: +40 mV for each 10¹⁴/cm² (Suarez-Segovia et al., IEEE Electron Device Letters), and +0.12 V for 0.56 nm of its oxide (Zheng et al., IEEE Transactions on Electron Devices, 2022).", "limits": "There is no silicon channel, gate metal or fixed charge, and the layer was put at the interface by hand. The potentials have no explicit long-range electrostatics. PET-MAD's energies favour large dipoles more than r²SCAN's do, so it probably exaggerates differences between layers. The slab's free faces can set its gap. The melt's height is fixed by an assumed volume for each oxide, which the added thickness mostly repeats.", "note": "This is one small glass. Its step scatters from glass to glass by 0.6 to 1.2 V, depending on the layer, so only the mean of many is a prediction. A state's shares are as the DFT code divides it among the atoms, and another division would give other shares.", "zero_of_the_shifts": "The blank only adds HfO₂ to HfO₂, which should shift nothing, yet its vacuum step lies 0.26 ± 0.05 V from that of the stack with no layer, for an unknown cause. So the zero of these shifts is unsure by about that much, and those from the blank were mostly more negative than the measured ones.", "threshold_shift_of_all_cells_V": {"mean": -0.486, "standard_error": 0.073, "cells": 128, "mean_from_the_stack_with_no_layer": -0.221}, "r2SCAN": {"vacuum_step_hafnia_less_silica_eV": -2.414, "slab_gap_eV": 3.221, "highest_filled_state_shares": {"Si": 0.03, "O": 0.93, "Hf": 0.0, "La": 0.03, "Al": 0.0}, "lowest_empty_state_shares": {"Si": 0.0, "O": 0.42, "Hf": 0.58, "La": 0.0, "Al": 0.0}, "threshold_shift_V": 1.01, "largest_force_left_eV_per_angstrom": 0.1, "dopants": {"Al": {"effective_coordination_number": 3.95, "oxygen_bond_angstrom": 1.755, "share_of_its_oxygens_on_Si": 0.43, "share_of_its_oxygens_on_Hf": 0.29}, "La": {"effective_coordination_number": 5.49, "oxygen_bond_angstrom": 2.437, "share_of_its_oxygens_on_Si": 0.26, "share_of_its_oxygens_on_Hf": 0.65}}, "Si_O_Si_bridges": 44, "oxygens_on_one_Si": 8, "O_O_bonds": 0}, "structure_from_the_learned_potentials": {"cell_angstrom": [10.5, 10.5, 29.0], "elements": "Si O Si O O Si Si O Si O O O O Si O Si O O O O Si O Si O O Si Si Si O O O O Si O O Si O O O Si O O O Si O Si O O O O O O O Si Si O O O O O O O Si Si Si O Si O O Si O O O Hf O O O Hf Hf O Hf O O O O O O O O O O Hf O O O Hf O O O Hf O O O O O Hf O O O Hf O Hf O Hf Hf O Hf O O O O O Hf Hf O Hf Hf O O O Hf O Hf Hf O O Hf O O O Hf O Hf Hf O La La La O O O O La O La O O O Al O Al O La O", "tags": "00001100011011111111101000011110101011010100110101001100111000000000110012211121221212212221111111212211222122122122121112221111221221122122211111111111111111111111", "positions_angstrom": [[4.75, 7.036, 8.524], [2.42, 5.132, 5.778], [0.911, 1.338, 6.043], [9.968, 1.146, 5.274], [8.37, 0.522, 11.867], [7.418, 5.722, 9.19], [4.015, 5.354, 6.156], [6.361, 6.863, 8.734], [9.177, 10.267, 5.707], [10.43, 8.213, 9.944], [6.863, 9.124, 10.811], [8.077, 5.046, 7.877], [3.249, 1.863, 11.394], [4.282, 0.716, 10.94], [6.41, 4.728, 9.997], [0.401, 8.512, 11.492], [2.87, 4.261, 10.239], [10.007, 7.815, 12.619], [2.877, 4.082, 12.797], [2.229, 8.762, 9.144], [1.538, 4.614, 9.355], [4.184, 5.686, 7.765], [3.074, 8.453, 10.479], [8.884, 2.545, 7.989], [4.571, 6.675, 5.368], [6.017, 2.934, 6.131], [1.333, 4.062, 6.372], [7.029, 0.187, 11.003], [1.98, 7.926, 11.628], [6.74, 5.278, 12.77], [3.667, 9.744, 11.21], [9.097, 10.41, 7.347], [9.761, 3.722, 11.527], [2.568, 8.235, 5.387], [5.68, 0.737, 11.788], [8.727, 3.839, 7.016], [0.4, 10.119, 11.788], [7.072, 1.056, 9.603], [7.56, 3.459, 5.926], [10.13, 4.996, 14.401], [10.188, 4.301, 6.378], [5.196, 3.472, 11.695], [1.618, 2.688, 5.537], [0.97, 7.788, 8.74], [1.354, 6.215, 8.984], [9.882, 0.809, 11.359], [4.386, 8.223, 7.464], [8.138, 3.494, 11.393], [6.209, 0.022, 7.383], [9.863, 0.782, 9.756], [0.701, 8.116, 7.205], [10.209, 9.089, 5.187], [0.184, 4.173, 10.218], [3.57, 3.47, 11.499], [6.171, 10.5, 5.753], [0.667, 1.459, 7.643], [8.466, 6.274, 10.246], [4.534, 0.87, 9.339], [4.159, 7.342, 10.026], [5.818, 1.536, 5.292], [7.659, 10.104, 5.177], [1.819, 3.884, 7.893], [4.148, 8.184, 5.841], [5.887, 1.155, 8.492], [1.2, 8.951, 5.901], [4.926, 4.071, 5.738], [9.696, 1.158, 8.233], [5.078, 9.391, 5.252], [9.98, 4.713, 12.798], [6.644, 4.238, 11.526], [1.77, 10.483, 5.913], [5.759, 2.565, 7.702], [4.232, 7.721, 19.843], [4.313, 2.474, 23.399], [0.312, 9.477, 21.81], [6.755, 4.443, 20.142], [7.925, 8.916, 14.027], [5.614, 9.272, 19.605], [6.979, 7.724, 22.296], [10.011, 0.404, 19.267], [4.315, 5.972, 23.398], [3.17, 0.724, 23.821], [5.029, 7.386, 14.071], [5.612, 7.722, 23.768], [1.736, 6.173, 18.107], [0.315, 5.976, 21.81], [5.563, 9.476, 21.812], [1.482, 4.114, 20.184], [0.36, 4.224, 23.765], [8.089, 2.474, 22.007], [8.091, 5.974, 22.005], [0.466, 5.845, 19.657], [6.756, 7.424, 19.85], [4.353, 0.68, 15.75], [3.516, 1.958, 18.122], [5.219, 5.848, 19.734], [0.843, 2.982, 17.765], [9.685, 7.52, 19.192], [8.419, 4.224, 23.818], [7.905, 7.646, 17.985], [5.56, 2.475, 21.812], [3.171, 7.725, 23.82], [7.034, 0.543, 16.52], [1.559, 7.623, 20.268], [0.31, 2.473, 21.808], [9.564, 2.473, 23.395], [3.168, 4.224, 23.823], [1.032, 8.91, 14.724], [5.61, 4.223, 23.768], [9.567, 9.473, 23.399], [1.952, 1.133, 20.211], [9.564, 5.973, 23.395], [0.363, 0.725, 23.767], [7.663, 3.915, 18.478], [1.728, 4.224, 22.294], [2.841, 9.475, 22.008], [3.834, 2.132, 20.075], [5.563, 5.973, 21.811], [7.46, 9.578, 18.736], [1.649, 9.227, 18.138], [8.743, 2.23, 18.33], [8.421, 0.726, 23.823], [4.315, 9.474, 23.397], [6.978, 0.724, 22.297], [6.059, 3.098, 17.503], [0.347, 9.125, 19.608], [9.621, 8.313, 14.778], [5.417, 0.872, 19.699], [2.838, 2.475, 22.01], [2.842, 5.973, 22.008], [5.309, 1.195, 17.398], [5.611, 0.726, 23.77], [1.727, 0.723, 22.293], [3.13, 7.753, 18.062], [4.113, 4.1, 19.782], [8.09, 9.474, 22.014], [1.729, 7.724, 22.294], [3.252, 8.192, 16.123], [8.42, 7.721, 23.822], [0.362, 7.725, 23.766], [6.977, 4.224, 22.294], [6.604, 7.745, 16.46], [8.75, 0.335, 17.49], [0.106, 2.499, 19.516], [10.255, 0.927, 16.241], [2.124, 10.488, 16.164], [2.998, 4.198, 17.53], [7.639, 7.403, 12.007], [3.776, 4.847, 15.331], [1.874, 2.626, 15.354], [9.543, 4.371, 19.469], [4.527, 6.089, 17.851], [5.986, 5.739, 15.349], [9.19, 8.834, 16.781], [5.875, 9.377, 15.033], [9.305, 6.338, 14.832], [4.594, 9.566, 17.965], [7.695, 5.645, 17.55], [0.262, 2.613, 16.117], [1.236, 5.278, 14.648], [2.501, 3.981, 14.451], [9.698, 3.754, 15.34], [2.708, 7.194, 14.153], [10.362, 2.242, 11.916]]}, "structure_after_r2SCAN": {"cell_angstrom": [10.5, 10.5, 29.0], "elements": "Si O Si O O Si Si O Si O O O O Si O Si O O O O Si O Si O O Si Si Si O O O O Si O O Si O O O Si O O O Si O Si O O O O O O O Si Si O O O O O O O Si Si Si O Si O O Si O O O Hf O O O Hf Hf O Hf O O O O O O O O O O Hf O O O Hf O O O Hf O O O O O Hf O O O Hf O Hf O Hf Hf O Hf O O O O O Hf Hf O Hf Hf O O O Hf O Hf Hf O O Hf O O O Hf O Hf Hf O La La La O O O O La O La O O O Al O Al O La O", "tags": "00001100011011111111101000011110101011010100110101001100111000000000110012211121221212212221111111212211222122122122121112221111221221122122211111111111111111111111", "positions_angstrom": [[4.75, 7.036, 8.524], [2.42, 5.132, 5.778], [0.911, 1.338, 6.043], [9.968, 1.146, 5.274], [8.352, 0.544, 11.86], [7.441, 5.742, 9.178], [4.015, 5.354, 6.156], [6.361, 6.863, 8.734], [9.177, 10.267, 5.707], [10.406, 8.24, 9.89], [6.872, 9.123, 10.776], [8.077, 5.046, 7.877], [3.255, 1.873, 11.403], [4.278, 0.715, 10.938], [6.439, 4.776, 10.023], [0.367, 8.478, 11.438], [2.968, 4.245, 10.112], [9.976, 7.697, 12.498], [2.936, 4.236, 12.605], [2.222, 8.793, 9.112], [1.582, 4.619, 9.332], [4.184, 5.686, 7.765], [3.058, 8.476, 10.439], [8.884, 2.545, 7.989], [4.571, 6.675, 5.368], [6.017, 2.934, 6.131], [1.333, 4.062, 6.372], [7.028, 0.181, 10.989], [1.954, 7.908, 11.555], [6.832, 5.096, 12.794], [3.629, 9.752, 11.216], [9.097, 10.41, 7.347], [9.808, 3.678, 11.469], [2.568, 8.235, 5.387], [5.671, 0.69, 11.794], [8.727, 3.839, 7.016], [0.352, 10.071, 11.801], [7.063, 1.074, 9.61], [7.56, 3.459, 5.926], [10.161, 4.971, 14.31], [10.188, 4.301, 6.378], [5.252, 3.386, 11.594], [1.618, 2.688, 5.537], [0.97, 7.788, 8.74], [1.382, 6.226, 9.004], [9.87, 0.789, 11.356], [4.386, 8.223, 7.464], [8.199, 3.428, 11.275], [6.209, 0.022, 7.383], [9.859, 0.773, 9.756], [0.701, 8.116, 7.205], [10.209, 9.089, 5.187], [0.256, 4.136, 10.196], [3.634, 3.474, 11.384], [6.171, 10.5, 5.753], [0.667, 1.459, 7.643], [8.506, 6.29, 10.216], [4.531, 0.861, 9.34], [4.148, 7.357, 10.02], [5.818, 1.536, 5.292], [7.659, 10.104, 5.177], [1.819, 3.884, 7.893], [4.148, 8.184, 5.841], [5.887, 1.155, 8.492], [1.2, 8.951, 5.901], [4.926, 4.071, 5.738], [9.696, 1.158, 8.233], [5.078, 9.391, 5.252], [9.991, 4.692, 12.719], [6.711, 4.147, 11.487], [1.77, 10.483, 5.913], [5.759, 2.565, 7.702], [4.36, 7.679, 19.47], [4.404, 2.42, 23.044], [0.404, 9.424, 21.456], [6.876, 4.365, 19.806], [8.0, 8.878, 13.866], [5.722, 9.256, 19.257], [7.07, 7.67, 21.941], [10.137, 0.337, 18.949], [4.407, 5.919, 23.043], [3.261, 0.671, 23.466], [5.208, 7.284, 13.748], [5.703, 7.669, 23.414], [1.849, 6.157, 17.767], [0.406, 5.922, 21.456], [5.655, 9.423, 21.457], [1.6, 4.06, 19.831], [0.451, 4.17, 23.41], [8.18, 2.42, 21.652], [8.183, 5.921, 21.65], [0.576, 5.798, 19.307], [6.875, 7.393, 19.572], [4.446, 0.697, 15.402], [3.635, 1.936, 17.817], [5.369, 5.806, 19.368], [0.964, 2.85, 17.45], [9.805, 7.436, 18.884], [8.511, 4.171, 23.464], [8.018, 7.606, 17.72], [5.652, 2.422, 21.457], [3.262, 7.671, 23.465], [7.117, 0.488, 16.228], [1.675, 7.583, 19.924], [0.401, 2.419, 21.453], [9.656, 2.419, 23.04], [3.26, 4.171, 23.468], [1.143, 8.768, 14.462], [5.702, 4.17, 23.413], [9.659, 9.42, 23.044], [2.068, 1.07, 19.874], [9.655, 5.919, 23.041], [0.454, 0.672, 23.413], [7.787, 3.852, 18.149], [1.819, 4.171, 21.94], [2.932, 9.422, 21.654], [3.953, 2.1, 19.746], [5.655, 5.92, 21.456], [7.575, 9.542, 18.456], [1.784, 9.168, 17.757], [8.837, 2.146, 18.051], [8.513, 0.672, 23.468], [4.406, 9.421, 23.042], [7.069, 0.671, 21.942], [6.179, 3.106, 17.117], [0.478, 9.059, 19.216], [9.709, 8.254, 14.567], [5.529, 0.835, 19.389], [2.93, 2.422, 21.655], [2.933, 5.92, 21.654], [5.398, 1.2, 17.031], [5.702, 0.672, 23.415], [1.819, 0.67, 21.938], [3.283, 7.731, 17.692], [4.241, 4.077, 19.459], [8.181, 9.421, 21.66], [1.821, 7.671, 21.939], [3.466, 8.193, 15.757], [8.512, 7.668, 23.467], [0.453, 7.672, 23.412], [7.068, 4.171, 21.939], [6.692, 7.718, 16.247], [8.832, 0.276, 17.185], [0.206, 2.416, 19.186], [10.318, 0.839, 15.904], [2.202, 10.434, 15.753], [3.064, 4.167, 17.256], [7.529, 7.339, 11.963], [3.834, 4.791, 15.089], [1.906, 2.535, 15.014], [9.669, 4.326, 19.075], [4.638, 6.037, 17.501], [6.102, 5.633, 15.211], [9.337, 8.792, 16.582], [5.895, 9.307, 14.783], [9.335, 6.299, 14.764], [4.714, 9.566, 17.614], [7.726, 5.615, 17.31], [0.324, 2.517, 15.826], [1.273, 5.224, 14.536], [2.532, 3.946, 14.228], [9.714, 3.716, 15.23], [2.872, 7.045, 13.871], [10.399, 2.207, 11.916]]}, "run_times": ["melt and quench of 2 cells with the learned potential PET-MAD, 64 runs (164 atoms): 2,437 to 4,564 s each on 4 vCPUs (AMD EPYC, Intel Xeon).", "r²SCAN relaxation, 128 runs (164 atoms): 139 to 1,220 s each on 16 vCPUs (AMD EPYC, Intel Xeon).", "HSE06 single point, 4 runs (164 atoms): 522 to 1,167 s each on 16 vCPUs (AMD EPYC, Intel Xeon)."]}